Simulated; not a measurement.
{"film": "amorphous In–Ga–Zn oxide (In:Ga:Zn = 2:1:1)", "defect": "one H in an oxygen vacancy", "series": "Single H atoms in oxygen vacancies in amorphous In–Ga–Zn oxide (In:Ga:Zn = 2:1:1), from site to site", "method": "Plane-wave PAW DFT in our DFT code, at the one k-point (¼, ¼, ¼) and at the film's own fixed lattice. r²SCAN found the structures, with the middle of a smooth cutoff at 330 eV in the searches and then at 540 eV. HSE06, DD-PBE0 and HISS are single points at those structures, at 510 eV. DD-PBE0 has 1/ε∞ = 0.267 of exact exchange, by the film's calculated ε∞, and HISS is a double range-separated hybrid. An even number of electrons was relaxed without spin, and then tested for a lower magnetic state in r²SCAN, but in the hybrids only at saddles with a narrow gap. \"HSE06, relaxed\" is no single point, but has each structure converged again in HSE06. At each charge DFT relaxed starting structures about the site, and for a full shell that stayed there a learned potential proposed more. The lowest form at the site was taken, which needn't be the lowest in the cell. Where hops were searched, it then settled, step by step, into any lower minimum that it reaches with its electrons kept, either over less than 0.2 eV or, if that minimum is no hop away, by a way no higher than its lowest hop. Values are for the settled form unless they say otherwise. Only forms with the H on metal were searched, and a hydroxyl beside trapped electrons may lie lower. Further electrons count as the defect's if a metal within 4.2 Å of the H has a good share of them, so their trap may be a new bond beside it. Some starts at −1 moved metals or an O by 1 to 3 Å to make room for one, and how fast such a form arises is unknown. The learned potential followed up only the first round of those starts, and only where that gave a new or lower form. A formation energy has the Fermi level at the conduction edge, counts O from ½O₂ and H from ½H₂ at rest, and has Kumagai and Oba's correction for a charge's images. A level (q/q′) is the Fermi level at which those charges tie. Levels are counted from the same method's conduction edge in the perfect cell, with its atoms at rest, so a negative one is in the gap and a positive one in the band. That edge is at Γ, from a 2×2×2 mesh. Electrons that spread over more than a quarter of the atoms are the band's, and give no value. Atoms' shares and charges, lengths and harmonic wavenumbers are r²SCAN's. A free energy adds the ideal gas and three modes for each atom that comes or goes, and no other change in the film's vibrations or edges. To see whether the glass itself had relaxed, each full shell's form was undone, with any missing O put back in the best of up to 25 holes. A form one hop away wasn't, and may include such a gain. It's the end of one of the lowest few hops, and others may end lower. In, Ga and Zn count as bonded to O within 2.65, 2.35 and 2.5 Å, and to H within 2.45, 2.2 and 2.25. A bond to O is broken or made if it passes that by 0.15 Å on both sides. Coordinates are in Å from the O, the vacant site, the H or the middle of two H.", "film's_making": "The film is modelled by 8 cubic, periodic and stoichiometric cells of 171 atoms, with no surface and no hydrogen of their own. A learned potential cooled each from a melt, at 10 K/ps from 1,900 to 700 K, at no pressure. r²SCAN relaxed the cells to zero pressure, though a cube keeps a shear stress of about 1 GPa, and aged them: it put a vacancy (neutral, and +2) or a proton at each O, or a hydride beside each metal atom, relaxed, undid that and relaxed again, and kept any form that was over 0.04 eV lower with no O–O or metal–metal bond. A wider search can still find lower ones. A sputtered or ALD film isn't made so, and its structure may differ.", "known_errors": "At 34 sites r²SCAN's search was repeated with twice the effort and another seed. Of their 60 forms, 49 kept their energy within 0.05 eV. Seven came out lower, by up to 0.4 eV (about 30% of r²SCAN's gap), and four higher, by up to 0.75. Forms in five compositions were relaxed again in cells eight times as large, in r²SCAN at the lower cutoff and with no new search. Some bare vacancies then gave their electrons to the band, and fell by 0.4 to 1.5 eV (30% of r²SCAN's gap or more), so the small cell can hold forms that a film wouldn't. They were all three neutral ones whose filled level lay within 0.3 eV of the conduction edge, three of 13 from there to 0.7, and seven of nine at +1 within 0.6, but none of 13 deeper forms. With electrons kept at the defect, 39 levels moved by 0.05 eV (root mean square; 4% of that gap), and 81 formation energies by 0.06, but 20 others, in which more than five atoms move over 0.5 Å, by 0.18 (15%). At the same structures, 16 r²SCAN levels differed in VASP by 0.04 eV, and 40 formation energies by 0.07 (root mean squares; 3 and 5% of the gap). From each method's conduction edge, 29 levels lay on average 0.57 eV higher in r²SCAN than in the RPA with G₀W₀'s edge, and 0.40 higher in HSE06 (19 and 14% of G₀W₀'s gap). DD-PBE0's and HISS's differed from the RPA's by 2 and 5% of it (root mean squares), though their gaps are 17% wider. Those tests were made before starts that rearrange the film were added at −1. With about twice the starts, that form's energy then stayed within 0.05 eV at 11 of 16 sites, fell at two, by up to 0.7 eV (about half of r²SCAN's gap), and rose at three, by up to 0.5. In cells eight times as large, 20 forms with two electrons trapped beside one H were relaxed again too. Five of the nine whose filled level lay over r²SCAN's conduction edge or within 0.3 eV of it gave them to the band, but none of 11 deeper ones. With their electrons kept, their levels moved by 0.05 eV (root mean square; 3% of r²SCAN's gap). ", "lab_check": "We found no measured thermodynamic level or formation energy of this defect in an amorphous film, so those and their trends with composition are unchecked. In crystalline ZnO, r²SCAN makes H on an O site a shallow donor, as is observed. Five of hydrogen's harmonic wavenumbers in crystalline ZnO and In₂O₃ were 5.3% from measured ones in r²SCAN (root mean square, with the stretches' anharmonicity taken out), which just misses our bar of 5%. This defect's two were 8% low and 5% high. HSE06's gap of amorphous InGaZnO₄ is 21% under measured ones, and DD-PBE0's and HISS's are 8 to 9% over.", "cell": {"atoms": "In36 Ga18 Zn18 O99", "side_Å": 13.0, "film's_density_g/cm³": 6.1}, "site": "cell 6, site 131 (In3), an O that was chosen at random, apart from its cell's others", "that_O_in_the_perfect_film": {"its_metals_(and_how_many_O_each_has)": "In at 2.02 Å (5 O), In at 2.06 Å (6 O), In at 2.12 Å (6 O)", "Bader_charge_e": -1.26, "electron's_potential_energy_over_the_mean_at_O_eV": 0.19, "atoms_within_3.5_Å_xyz": "O 0.00 0.00 0.00; In -1.65 -1.02 -0.56; In 0.19 2.01 -0.36; In 0.26 -0.32 2.08; O 1.31 1.70 1.52; O -0.16 -2.66 -0.59; O -1.61 -1.60 1.54; In 1.77 -2.45 0.23; O 2.19 -1.12 1.78; O -1.70 2.09 -1.47; O 1.54 1.72 -2.15; O 2.03 -1.75 -1.83; O -1.13 2.82 1.23; Ga 0.29 -2.29 -2.47; O -1.61 -1.67 -2.58"}, "cell's_gap_eV": {"r²SCAN": 1.04, "HSE06": 2.12, "DD-PBE0": 2.97, "HISS": 3.05, "HSE06, relaxed": 2.19}, "calculated_static_permittivity_in_the_correction": 13.8, "charges": [{"charge": "+1", "starting_structures": "28", "hydrogen_is": "H on metal", "hydrogen": [{"nearest_O_Å": 2.606, "its_metals": "In at 1.81 Å (4 O), In at 1.94 Å (5 O)", "Bader_charge_e": -0.44}], "from_the_chosen_site_Å": 0.58, "film's_change": {"furthest_move": "In by 0.99 Å", "move_over_0.5_Å": "1 In and 1 O", "bonds_broken": "2 In–O", "bonds_made": "1 In–O"}, "atoms_within_3.5_Å_xyz": "H 0.00 0.00 0.00; In -1.53 -0.97 -0.02; In 0.20 1.93 0.15; O 0.00 -2.61 0.08; O 1.21 1.36 1.98; O -1.69 1.91 -0.91; O 1.61 1.59 -1.51; O -1.54 -0.93 2.09; In 0.34 -0.52 2.81; O -1.50 -1.80 -1.99; Ga 0.39 -2.40 -1.90; O 2.15 -1.89 -1.27; In 2.01 -2.58 0.80; O -1.08 2.76 1.74; O 2.25 -1.22 2.32", "H's_wavenumbers_cm⁻¹": [1623, 929, 594], "formation_energy_eV": {"r²SCAN": 2.44, "HSE06": 2.37, "DD-PBE0": 2.75, "HISS": 2.91, "HSE06, relaxed": 2.41}, "of_which_the_images'_correction_in_r²SCAN_eV": 0.11, "a_lower_form_one_hop_away": {"hop": "from H on metal to a hydroxyl", "barrier_in_r²SCAN_eV": 1.04, "formation_energy_eV": {"r²SCAN": 1.96, "HSE06": 1.89, "DD-PBE0": 2.28, "HISS": 2.63, "HSE06, relaxed": 1.94}}, "to_add_for_a_free_energy_eV": {"for its O, against 0.2 bar of O₂": {"100 °C": -0.4}, "for its H, against 0.05 bar of H₂": {"100 °C": 0.31}, "note": "Those two gases can't be in equilibrium together. In H₂, water sets a far lower potential for O, which wasn't calculated."}}, {"charge": "0", "starting_structures": "5, of which 5 gave electrons to the conduction band", "no_form": "r²SCAN found none here, and the hybrids weren't tried."}, {"charge": "−1", "starting_structures": "72, of which 50 gave electrons to the conduction band and 1 went to another place or bonding", "hydrogen_is": "H on metal", "hydrogen": [{"nearest_O_Å": 2.47, "its_metals": "In at 1.77 Å (5 O)", "Bader_charge_e": -0.41}], "trapped_electrons": {"of_the_highest_filled_level": "In with 4 O has 23% (and gains 0.72 e), In with 5 O has 14% (and gains 0.40 e)", "closest_of_those_metals": "In–In at 2.87 Å, against 3.56 in the perfect film"}, "from_the_chosen_site_Å": 2.61, "film's_change": {"furthest_move": "O by 0.45 Å"}, "atoms_within_3.5_Å_xyz": "H 0.00 0.00 0.00; In 1.51 -0.92 0.14; O -1.38 -0.18 2.04; O -0.33 -2.36 -0.74; In -1.55 -1.90 0.88; O 0.24 2.52 -1.04; O 1.85 -0.25 2.08; O 2.54 0.97 -0.74; In -1.34 2.47 0.37; In -0.09 -1.24 -2.69; O 0.16 2.32 1.86; In 1.73 2.54 0.50; In 1.42 1.20 -2.62; In 0.21 0.70 3.23; O -2.40 1.91 -1.41; O 1.29 -2.90 1.43", "H's_wavenumbers_cm⁻¹": [1544, 762, 658], "trapped_electrons'_Kohn–Sham_level_eV": {"r²SCAN": -0.15, "HSE06": -0.72, "DD-PBE0": -1.5, "HISS": -1.25, "HSE06, relaxed": -0.79}, "formation_energy_eV": {"r²SCAN": 4.43, "HSE06": 4.01, "DD-PBE0": 3.67, "HISS": 3.99, "HSE06, relaxed": 3.95}, "of_which_the_images'_correction_in_r²SCAN_eV": 0.1, "to_add_for_a_free_energy_eV": {"for its O, against 0.2 bar of O₂": {"100 °C": -0.4}, "for its H, against 0.05 bar of H₂": {"100 °C": 0.3}, "note": "Those two gases can't be in equilibrium together. In H₂, water sets a far lower potential for O, which wasn't calculated."}}], "level_(+1/−1)_from_the_conduction_edge_eV": {"r²SCAN": 0.99, "HSE06": 0.82, "DD-PBE0": 0.46, "HISS": 0.54, "HSE06, relaxed": 0.77}, "that_level_with_the_lower_forms_one_hop_away_eV": {"r²SCAN": 1.23, "HSE06": 1.06, "DD-PBE0": 0.69, "HISS": 0.68, "HSE06, relaxed": 1.0}, "stable_charge_at_the_conduction_edge,_before_any_hop": {"r²SCAN": "+1", "HSE06": "+1", "DD-PBE0": "+1", "HISS": "+1", "HSE06, relaxed": "+1"}, "those_methods_agree_on_it": true, "formation_energy_of_this_site's_vacancy_with_no_H,_before_any_settling_elsewhere,_by_charge_eV": {"+2": {"r²SCAN": 2.89, "HSE06": 3.01, "DD-PBE0": 3.77, "HISS": 4.01, "HSE06, relaxed": 3.08}, "0": {"r²SCAN": 2.71, "HSE06": 2.5, "DD-PBE0": 2.55, "HISS": 2.95, "HSE06, relaxed": 2.5}}, "energy_of_filling_it_from_H₂,_for_each_H,_with_electrons_at_the_conduction_edge_eV": {"from charge 0 to +1": {"r²SCAN": -0.26, "HSE06": -0.13, "DD-PBE0": 0.2, "HISS": -0.04, "HSE06, relaxed": -0.09}, "from charge +2 to +1": {"r²SCAN": -0.45, "HSE06": -0.64, "DD-PBE0": -1.02, "HISS": -1.1, "HSE06, relaxed": -0.67}}, "repeats": [{"method": "Exact exchange with RPA correlation in our DFT code, on r²SCAN's orbitals, with a screening cutoff of 200 eV and at the same k-point and structures. The program warns of so coarse a mesh, but in one InGaZnO₄ cell a 2×2×2 one moved a level and two barriers by under 0.01 eV (about 1% of a barrier). The gap and the edge are G₀W₀'s, on r²SCAN, with a 2×2×2 mesh and a screening cutoff of 100 eV, and the images' correction is r²SCAN's.", "cell's_gap_eV": 2.49, "level_(+1/−1)_from_the_conduction_edge_eV": 0.45}], "notes": ["At charge −1, in r²SCAN, the highest filled level lies over the conduction edge or within 0.3 eV of it, so in a larger cell the band may take its electrons."], "note_on_the_runs": "A run of rough relaxations has up to four, with the time of all and the steps of the longest.", "run_times": ["rough r²SCAN relaxations of a search, in our DFT code, 14 runs (171 atoms): 40 to 376 s each on 8 vCPUs (AMD EPYC, Intel Xeon).", "relaxations with a learned potential, and not DFT, 2 runs (171 atoms): 7 to 8 s each on one shared H100.", "rough r²SCAN relaxations of a search, in our DFT code, 22 runs (171 atoms): 150 to 2,348 s each on 4 vCPUs (AMD EPYC, Intel Xeon).", "r²SCAN relaxation and single point, in our DFT code, 4 runs (171 atoms): 233 to 412 s each on 8 vCPUs (AMD EPYC, Intel Xeon).", "single points in HSE06, DD-PBE0, HISS, with the search for lower states, in our DFT code, 2 runs (171 atoms): 41 s each on one H200.", "HSE06 relaxation and single point, in our DFT code, 2 runs (171 atoms): 22 to 27 s each on one H200.", "r²SCAN force constants by finite differences, in our DFT code, 3 runs (171 atoms): 218 to 293 s each on 8 vCPUs (AMD EPYC, Intel Xeon).", "single points in HSE06, DD-PBE0, HISS, with the search for lower states, in our DFT code (171 atoms): 65 s on one H100.", "HSE06 relaxation and single point, in our DFT code (171 atoms): 25 s on one H100.", "the molecule O₂ in each method, in our DFT code (2 atoms): 291 s on 8 vCPUs (AMD EPYC).", "the molecule H₂ in each method, in our DFT code (2 atoms): 179 s on 8 vCPUs (AMD EPYC).", "single point with r²SCAN, then GW, in our DFT code (171 atoms): 46 s on one H100.", "single point with r²SCAN, then the RPA, in our DFT code (171 atoms): 96 s on one H200.", "single point with r²SCAN, then the RPA, in our DFT code (171 atoms): 101 s on one H100.", "single points in r²SCAN, HSE06, DD-PBE0, HISS, with the search for lower states, in our DFT code (171 atoms): 135 s on one H200.", "single points in HSE06, with the search for lower states, in our DFT code (171 atoms): 36 s on one H200."]}